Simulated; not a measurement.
{"formula": "Co3CrS4", "space_group": "Cm", "property": "relaxed structure and formation energy", "method": {"name": "r²SCAN", "program": "dft", "known_error": "On compounds other than oxides and halides in our tests, it missed measured formation enthalpies by 0.06 eV per atom and volumes by 1.6% on average. Its competing phases and elements may have used any of our builds. Put on one zero, their energies agreed within 0.13 meV per atom in nine of ten, but about one magnetic run in fifty ended in another state."}, "notes": ["A learned potential took the relaxation's first steps, and DFT finished it. No distortion of lower symmetry was looked for, except any that an order of spins or orbitals brings, so the crystal may be unstable against one.", "In our tests the cohesive energies of 22 transition metals missed by 0.4 eV per atom on average, and a compound carries its elements' errors in proportion.", "A label such as Co1 counts that element's sites, in the structure's order.", "Its gap is called direct or indirect in the zone of the magnetic cell, which is twice as large as the crystal's primitive cell and folds its bands.", "r²SCAN's large moments can open a gap in a chalcogenide or pnictide of Fe, Co or Ni that is really a metal, as FeSe is, though a real gap may also be over twice as wide.", "r²SCAN can choose the wrong magnetic order, or give one to a crystal that really has none."], "structure": {"cell": {"a": 7.319, "b": 7.462, "c": 5.323, "beta": 90.78}, "sites": [["Co", "2a", 0, 0, 0], ["Co", "4b", 0.2469, 0.2471, 0.5063], ["Cr", "2a", 0.9945, 0, 0.499], ["S", "2a", 0.2426, 0, 0.7489], ["S", "2a", 0.7521, 0, 0.7435], ["S", "4b", 0.4944, 0.2557, 0.2617]], "relaxed_in": "r²SCAN", "before_relaxation": {"source": "a calculated one from the Alexandria database", "space_group": "P-43m", "cell": {"a": 5.132}, "sites": [["Co", "3c", 0, 0.5, 0.5], ["Cr", "1b", 0.5, 0.5, 0.5], ["S", "4e", 0.2567, 0.2567, 0.2567]]}}, "values": {"formation_energy_eV_per_atom": -0.529, "cohesive_energy_eV_per_atom": 4.21, "band_gap_eV": 0.33, "gap_is_direct": false, "least_direct_gap_eV": 0.36, "density_g_per_cm3": 4.08, "volume_Å3_per_atom": 18.17, "magnetic_order": "antiferromagnetic", "kind_of_order_is_decided_in_this_method": true, "net_moment_μB_per_formula_unit": 0.0, "dimensions_of_bonding": 3, "is_polar": true, "nearest_neighbours_Å": {"Cr–S": 2.21, "Co–S": 2.24}, "neighbours": {"Co1": "4 S (1 at 2.24, 1 at 2.26 and 2 at 2.29 Å) and 2 Cr at 2.66 and 2.67 Å [CoS₄ tetrahedron, angles 105 to 113°]", "Co2": "4 S (3 at 2.25 and 1 at 2.27 Å) and 2 Cr at 2.61 and 2.62 Å [CoS₄ tetrahedron]", "Cr": "4 S (1 at 2.21, 2 at 2.22 and 1 at 2.24 Å) and 6 Co at 2.61 to 2.67 Å [CrS₄ tetrahedron]", "S1": "1 Cr at 2.24 Å and 3 Co (1 at 2.24 and 2 at 2.25 Å)", "S2": "1 Cr at 2.21 Å and 3 Co (1 at 2.26 and 2 at 2.27 Å)", "S3": "1 Cr at 2.22 Å and 3 Co (2 at 2.25 and 1 at 2.29 Å)"}, "shortest_distances_of_other_pairs_Å": {"Co–Co": 3.66}}, "notes_on_the_results": {"notes": ["The crystal's structure is within 0.1 Å of space group R3m.", "The crystal's relaxation began in space group P-43m with 8 atoms in the primitive cell, and didn't keep that symmetry.", "Through its 4 S, each Co shares edges with 2 Cr, and corners with 8 Co (Co–S–Co 109 to 113°). Through its 4 S, Cr shares edges with 6 Co.", "The formation energy is relative to ferromagnetic fcc Co (lower in r²SCAN than its usual form), antiferromagnetic bcc Cr and orthorhombic S₈.", "No energy above the hull was calculated in this method.", "The d electrons can settle in several states here, and a plain start needn't reach the lowest. So after a first relaxation and search of the magnetic orders, the DFT code searched for it, on coarse settings and with no symmetry imposed. The r²SCAN structure and order were then found again, starting from that search's orbitals. A lower state may still exist, as in a larger cell. Each search of the orbitals was also tried with a negligible U, of 10⁻⁶ eV, which can change where it ends. The crystal isn't compared with competing phases, since their orbitals weren't searched in that way."]}, "run_times": {"relaxation_and_ground_state": ["The learned potential PET-OMat, first guess at the structure, which DFT may not use (8 atoms): 10 s on 4 vCPUs (Intel Xeon).", "r²SCAN single point, 21 runs: from 16 s (8 atoms, 5×5×5 k-mesh, spin-polarised) to 34 min (16 atoms, 180 k-points, spin-polarised, light settings) on 4 vCPUs, summing to 3.0 h.", "r²SCAN single point, 6 runs (spin-polarised): from 3.6 min (16 atoms, 216 k-points, light settings) to 23 min (16 atoms, 192 k-points, light settings) on 16 vCPUs, summing to 68 min.", "r²SCAN single point (16 atoms, 64 k-points, spin-polarised): 2.1 min on 8 vCPUs (Intel Xeon).", "r²SCAN relaxation, 2 runs (8 atoms): 12 s (256 k-points, 5 steps) and 26 s (250 k-points, spin-polarised, 7 steps) on 4 vCPUs (AMD EPYC).", "r²SCAN relaxation (16 atoms, 128 k-points, spin-polarised, 6 steps): 33 s on 16 vCPUs (AMD EPYC).", "r²SCAN single point, 10 runs (8 atoms): from 8 s (500 k-points, light settings) to 28 s (864 k-points, spin-polarised) on 4 vCPUs (AMD EPYC), summing to 2.7 min.", "r²SCAN single point, 5 runs (16 atoms, spin-polarised): from 11 s (128 k-points, light settings) to 59 s (432 k-points) on 16 vCPUs (AMD EPYC), summing to 2.2 min.", "r²SCAN search for the lowest filling of the orbitals, 2 runs (16 atoms, 8 k-points, spin-polarised, light settings): 81 s to 2.0 min each on 8 vCPUs (Intel Xeon).", "r²SCAN search for the lowest filling of the orbitals, 4 runs (spin-polarised, light settings): from 41 s to 93 s (both of those: 16 atoms, 8 k-points) on 4 vCPUs (Intel Xeon), summing to 4.4 min.", "r²SCAN relaxation, 5 runs: from 10 min (8 atoms, 250 k-points, 11 steps) to 2.1 h (8 atoms, 600 k-points, spin-polarised, 7 steps) on 4 vCPUs (Intel Xeon), summing to 3.6 h.", "r²SCAN relaxation (16 atoms, 300 k-points, spin-polarised, 2 steps): 6.7 min on 16 vCPUs (Intel Xeon).", "r²SCAN single point, with its SCF unconverged, 2 runs (16 atoms, spin-polarised, light settings): 18 min (180 k-points) and 46 min (5×5×5 k-mesh) on 4 vCPUs (Intel Xeon).", "r²SCAN single point with band energies, 2 runs (16 atoms, 300 k-points, spin-polarised): 12 min (bands at 33 k-points) and 14 min (bands at 135 k-points) on 4 vCPUs (Intel Xeon).", "Together these used 54 vCPU-hours."]}}